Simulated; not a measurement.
{"formula": "Ca2AgAl7", "space_group": "P-4m2", "property": "plasma frequency and Fermi velocity", "method": {"name": "r²SCAN", "program": "The DFT code and BoltzTraP2 26.3.1", "known_error": "In our tests on 28 metals, its plasma frequencies missed the measured ones by 13% in the median and were mostly too high, most of all in the magnets Fe and FeSn, at 1.7 and 2.6 times the measured."}, "notes": ["BoltzTraP2 interpolated the bands from 654 irreducible k-points. The sums over the Fermi surface are at 300 K, without spin–orbit coupling. The plasma frequency is Drude's, unscreened. All electrons are taken to have one mean free path λ, which isn't calculated. Correlations that make electrons heavier are left out."], "caution": "The crystal's structure or ground state is in some doubt; see the notes after the results.", "structure": {"cell": {"a": 4.265, "c": 11.407}, "sites": [["Ca", "2g", 0, 0.5, 0.2457], ["Ag", "1a", 0, 0, 0], ["Al", "1b", 0.5, 0.5, 0], ["Al", "1c", 0.5, 0.5, 0.5], ["Al", "1d", 0, 0, 0.5], ["Al", "2g", 0, 0.5, 0.6403], ["Al", "2g", 0, 0.5, 0.8649]], "relaxed_in": "r²SCAN", "starting_structure": "a calculated one from the Alexandria database"}, "values": {"plasma_frequency_eV": 4.11, "rms_fermi_velocity_1e5_m_per_s": 7.78, "resistivity_times_mean_free_path_1e-16_ohm_m2": 24.1, "lowest_plasma_frequency_eV": 1.65, "highest_plasma_frequency_eV": 4.9, "resistivity_times_mean_free_path_along_best_axis_1e-16_ohm_m2": 17.2, "resistivity_times_mean_free_path_along_worst_axis_1e-16_ohm_m2": 123}, "ground_state": {"method": "r²SCAN", "program": "dft", "energy_above_hull_meV_per_atom": 28, "magnetic_order": "none"}, "notes_on_the_results": {"notes": ["The plasma frequency is 4.90 eV in the ab plane and 1.65 along c, with a root mean square of 4.11. On their own k-mesh, these sums have 0.22 states per eV and atom at the Fermi level.", "The resistivity times λ is 17.2 × 10⁻¹⁶ Ω m² in the ab plane and 123 along c, with a harmonic mean of 24.1.", "The remaining notes are on the crystal's structure and ground state.", "The crystal lies 28 meV per atom above another structure of this formula, one built by analogy with a form of Ca₂AuGa₇, in space group P4mm."]}, "run_times": {"this_property": ["r²SCAN single point with band energies (10 atoms, 256 k-points, bands at 50 k-points): 24 s on 4 vCPUs (AMD EPYC).", "r²SCAN single point with band energies, 6 runs (10 atoms, 256 k-points): from 9 s (bands at 105 k-points) to 16 s (bands at 654 k-points) on 16 vCPUs (AMD EPYC), summing to 77 s.", "BoltzTraP2, band interpolation and Boltzmann transport, 4 runs (10 atoms, 6 bands): from 4 s (50 irreducible k-points) to 8 s (654 irreducible k-points) on 4 vCPUs (Intel Xeon), summing to 23 s.", "Together these used 24 vCPU-minutes."]}}